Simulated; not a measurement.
{"step": "CH3NH2* → CH3NH* + H*", "face": "NbSi₂(10-12)", "about": "Part of a network of reactions for the thermal atomic layer deposition of NbSi2 on itself. The slab was cut from the crystal at rev-vdW-DF2's lattice (a = 4.810, c = 6.607 Å), and is 7.6 Å thick, with its lowest 52% of atoms held and Si outermost. In rev-vdW-DF2 it had the lowest surface energy, by only 1 to 3%, of 24 endings of 6 low-index faces that aren't polar, each in its smallest cell, at chemical potentials midway between those of the film's equilibria with its two neighbouring solids. In rev-vdW-DF2's tests of this slab with Cl, CO and an adatom, a finer k-mesh than the energies' moved an energy of adsorption by up to 0.006 eV (0.5%), a wider cell (where the site was the same) by 0.01 eV (1.0%), and more held layers by 0.03 eV (2.5%), where the percentages are of those energies' mean size.", "method": "Plane-wave PAW DFT in our DFT code. rev-vdW-DF2 made the structures and vibrations, from starts that learned potentials proposed, and r²SCAN+rVV10, optB88-vdW and RPBE are single points on those structures. optB88-vdW is close kin to rev-vdW-DF2, so their agreement shows little, and RPBE has no dispersion, so it binds large fragments too weakly. A star marks what is adsorbed. Each fragment is alone in its cell on a clean face, where a film that grows is crowded and rough. Energies are electronic, with no zero-point energy unless they say so. The slab is Nb27Si60, with its lowest 45 atoms held, in a cell of 1.53 nm² by 25 Å, with a dipole correction. Its k-mesh is 2×2 shifted for structures and 3×3 shifted for energies, which are extrapolated from a Gaussian smearing of 0.2 eV. Each energy had a search for lower electronic states. rev-vdW-DF2's also tested for a magnet, and the other methods have spin only where it found one. Wavenumbers are with the slab held still, so by the reduced mass the stretch of a bond to one of its atoms is too low, by up to about half where that atom is much the lighter. Reactants and products are each at their lowest found, and apart, from runs that aren't among those timed here. Free molecules and solids were relaxed in rev-vdW-DF2 too, in cells and meshes of their own, and each method has one cutoff for them and the slab. Atoms count as bonded within 1.22 times the sum of their covalent radii plus 0.1 Å, and hollows of different stacking aren't told apart.", "search": "The learned potential PET-MAD began 18 scans and 40 guesses with the bonds half made, and refined the lowest, which it also tried at 24 other places. Another learned potential climbed from 32 copies of the lowest tops. DFT tried 4 of the lowest paths, and a lower one may exist. Moves between sites and conformers are taken to be faster than the step. One calculator jumped between all these structures, which is the likely cause of any warning on its trajectory's energy.", "known_errors": ["Against 15 barriers of small molecules on Ru, Rh, Ir and NiAl, derived from measurements (three are those of functionals that match molecular beams, one of them RPBE), the mean absolute error was 0.41 eV (46% of the mean size) in rev-vdW-DF2, 0.50 (55%) in r²SCAN+rVV10, 0.35 (39%) in optB88-vdW and 0.16 (18%) in RPBE. On average rev-vdW-DF2 put the 7 from the gas 0.56 eV (77%) too low, the 5 splittings on the surface 0.29 eV (31%) too low and the 3 recombinations 0.28 eV (22%) too high. In rev-vdW-DF2, 29 differences between them of over 0.2 eV (0.87 on average) were 58% off, and 86% had the right sign. So rev-vdW-DF2 missed our pass mark (0.2 eV and 25%, with differences under 50% off and 85% right in sign). RPBE met it. Trends between faces are barely tested. No measured case had a halogen, a precursor or a large ligand, or was on Mo or a silicide.", "A random 162 steps were searched again on PET-MAD alone, about three times as hard and from another seed. In rev-vdW-DF2 its top was over 0.1 eV lower (about 14% of a typical barrier) in 24, and that much higher in 11. Only 10 of the lower ones were converged saddles that lead to the products, and those were at most 0.5 eV lower.", "As a test of the program alone, VASP made r²SCAN+rVV10 single points on the same structures for 1099 steps of smaller fragments without spin. Its barriers differed from our DFT code's by a mean 0.004 eV (0.6% of their mean size), and by at most 0.03."], "outcome": "The top is a saddle that was converged on DFT's forces, with a negative curvature along its mode. DFT relaxations from its two sides gave the structures before and after it. Those could stop at 0.05 eV/Å, so either may be a shelf and no true minimum.", "top_above_the_reactants_eV": {"rev-vdW-DF2": 0.99, "r²SCAN+rVV10": 1.14, "optB88-vdW": 1.02, "RPBE": 0.99, "range": "0.15 eV, 14% of their mean size (0.15 eV without RPBE)"}, "top_above_the_free_molecule_eV": {"rev-vdW-DF2": -0.06, "r²SCAN+rVV10": -0.14, "optB88-vdW": -0.05, "RPBE": 0.57, "range": "0.71 eV, 346% of their mean size (0.09 eV without RPBE)", "signs": "differ, but only by RPBE's"}, "reaction_energy_eV": {"rev-vdW-DF2": -0.87, "r²SCAN+rVV10": -0.83, "optB88-vdW": -0.84, "RPBE": -0.69, "range": "0.18 eV, 22% of their mean size (0.04 eV without RPBE)", "signs": "agree"}, "rates": {"about": "By transition-state theory, at kT/h over the highest in free energy of the top and the two sides, with no tunnelling, diffusion or count of equivalent paths. Where two fragments meet, a constant is per site, and is to be multiplied by both coverages. The adsorbate's atoms vibrate harmonically on a rigid slab, with imaginary modes and those under 50 cm⁻¹ raised to that, which understates the entropy of what is loosely bound.", "°C": [200, 300, 400], "forward": {"rev-vdW-DF2_zero_point_change_to_the_top_eV": -0.23, "rev-vdW-DF2_prefactor_over_the_top_at_300_°C_per_s": "1.1e+13", "log10_rate_constant_per_s": {"rev-vdW-DF2": [4.9, 6.4, 7.5], "r²SCAN+rVV10": [3.3, 5.1, 6.3], "optB88-vdW": [4.6, 6.1, 7.2], "RPBE": [4.9, 6.4, 7.4], "range": [1.6, 1.3, 1.2], "range_without_RPBE": [1.6, 1.3, 1.2]}}, "backward": {"rev-vdW-DF2_zero_point_change_to_the_top_eV": -0.09, "rev-vdW-DF2_prefactor_over_the_top_at_300_°C_per_s": "4.3e+13", "log10_rate_constant_per_s": {"rev-vdW-DF2": [-5.2, -1.9, 0.5], "r²SCAN+rVV10": [-6.4, -2.9, -0.3], "optB88-vdW": [-5.3, -1.9, 0.5], "RPBE": [-3.4, -0.3, 1.8], "range": [3.0, 2.6, 2.1], "range_without_RPBE": [1.2, 1.0, 0.8]}}, "from_the_gas": {"about": "Of an ideal gas that is trapped at every collision, and then either leaves or takes this step, on 15 sites a nm².", "collisions_per_site_and_s_at_10_Pa": [14000.0, 13000.0, 12000.0], "log10_chance_per_collision": {"rev-vdW-DF2": [-1.9, -2.1, -2.2], "r²SCAN+rVV10": [-1.1, -1.4, -1.7], "optB88-vdW": [-1.9, -2.2, -2.3], "RPBE": [-8.5, -7.6, -6.9], "range": [7.4, 6.2, 5.2], "range_without_RPBE": [0.8, 0.8, 0.6]}}}, "in_rev-vdW-DF2": {"apart": {"CH3NH2*": "N to 1 Nb", "CH3NH*": "N to 1 Nb and 1 Si", "H*": "H to 1 Nb and 1 Si"}, "along_the_path": {"before": {"eV_against_the_top_on_the_structures_mesh": -0.94, "parting_N5–H6_Å": 1.03, "bonded": "N to 1 Si"}, "top": {"eV_against_the_top_on_the_structures_mesh": 0.0, "parting_N5–H6_Å": 1.49, "bonded": "N to 1 Si; H to 1 Si"}, "after": {"eV_against_the_top_on_the_structures_mesh": -0.66, "parting_N5–H6_Å": 2.82, "bonded": "N to 1 Si; H to 1 Nb and 1 Si"}}, "at_the_top": {"bonds_to_the_slab_Å": {"N5–Si(s)": [1.83], "H6–Si(s)": [1.75]}, "own_bonds_Å": {"C1–H2": 1.1, "C1–H3": 1.1, "C1–H4": 1.1, "C1–N5": 1.47, "N5–H7": 1.03}, "bader_charge_e": -0.62, "bader_charges_e": {"C1": 0.31, "H2": 0.02, "H3": 0.03, "H4": 0.02, "N5": -1.33, "H6": -0.04, "H7": 0.37}, "work_function_eV": {"clean": 4.98, "with_it": 4.5}, "largest_move_of_a_slab_atom_Å": 0.32, "wavenumbers_cm-1": "1148i 69 86 106 247 331 485 628 847 1009 1012 1054 1102 1301 1400 1431 1451 2931 2997 3013 3360", "structure_Å": "C1 0.00 0.00 2.59; H2 0.94 -0.02 3.15; H3 -0.13 1.00 2.15; H4 -0.84 -0.19 3.27; N5 0.05 -0.98 1.49; H6 1.08 -0.52 0.50; H7 0.36 -1.92 1.80; Si(s) -1.18 -0.97 0.14; Si(s) 1.82 0.52 -0.69"}}, "notes": ["No barrier was sought between the gas and its adsorbed state."], "doubts": ["Some of these results are doubtful; see the notes after them."], "notes_on_the_results": {"doubts": ["CH3NH2* moves an atom of the slab by 0.86 Å, so it doesn't simply lie on the face as that was cut."]}, "run_times": ["a search for a fragment's poses with the learned potential PET-MAD (94 atoms): 160 s on 16 vCPUs (AMD EPYC).", "a search for a step's saddles with the learned potential PET-MAD (94 atoms): 763 s on 16 vCPUs (AMD EPYC).", "rev-vdW-DF2 search for a saddle and its ends in our DFT code, with the learned potential PET-MAD choosing the steps, 2 runs (94 atoms): 689 to 3,043 s each on 16 vCPUs (Intel Xeon).", "rev-vdW-DF2 relaxation of a slab in our DFT code (87 atoms): 33 s on 16 vCPUs (AMD EPYC).", "rev-vdW-DF2 single point on a slab in our DFT code, with a search for lower electronic states, 3 runs (87 to 94 atoms): 16 to 1,222 s each on 16 vCPUs (AMD EPYC, Intel Xeon).", "r²SCAN+rVV10 single point on a slab in our DFT code, with a search for lower electronic states, 2 runs (87 to 94 atoms): 89 to 234 s each on 16 vCPUs (AMD EPYC, Intel Xeon).", "optB88-vdW single point on a slab in our DFT code, with a search for lower electronic states, 2 runs (87 to 94 atoms): 48 to 82 s each on 16 vCPUs (AMD EPYC, Intel Xeon).", "RPBE single point on a slab in our DFT code, with a search for lower electronic states, 2 runs (87 to 94 atoms): 24 to 36 s each on 16 vCPUs (AMD EPYC).", "searches for saddles and their ends with a learned potential, and not DFT (94 atoms): 6 s on one shared H100.", "rev-vdW-DF2 force constants of an adsorbate by finite differences in our DFT code, 2 runs (94 atoms): 264 to 522 s each on 16 vCPUs (AMD EPYC)."]}